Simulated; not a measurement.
{"formula": "Ti2RhPt", "space_group": "P4/mmm", "property": "electric field gradients and quadrupole couplings", "method": {"name": "r²SCAN", "program": "dft", "known_error": "These runs use the DFT code's usual PAW data, as the ground state did."}, "notes": ["The gradients are for atoms at rest. Vzz is the tensor's principal value of largest size. A coupling is the size of eQVzz/h, for the isotope's tabulated quadrupole moment Q (Stone, IAEA, INDC(NDS)-0833, 2021).", "Spin–orbit coupling is left out, which can move the gradients at and beside Pt. In our tests it moved some heavy elements' by next to nothing, and Bi's in Bi₂Se₃ by over half.", "We haven't compared a gradient at Pt with measurement, so the known error doesn't cover it.", "The gradients are those of the magnetic state, whose order, uneven filling of the orbitals or slight distortion can give a site a gradient or an asymmetry that the structure's symmetry forbids. Where it makes a site's atoms differ, the largest is given. An NQR line leaves out the hyperfine field of that order, which would split it.", "The remaining notes are on the crystal's structure and ground state.", "r²SCAN can give a metal moments that are too large, or that the real one lacks, and can choose the wrong order."], "caution": "Some of these results are doubtful; see the notes after them.", "structure": {"cell": {"a": 4.047, "c": 3.677}, "sites": [["Ti", "2e", 0, 0.5, 0.5], ["Rh", "1a", 0, 0, 0], ["Pt", "1c", 0.5, 0.5, 0]], "relaxed_in": "r²SCAN", "starting_structure": "a calculated one from the Alexandria database"}, "values": {"sites": {"Ti": {"Vzz_1e21_V_per_m2": -0.61, "asymmetry": 0.82, "isotope": "49Ti", "quadrupole_coupling_size_MHz": 3.65, "highest_NQR_line_MHz": 0.725}, "Rh": {"Vzz_1e21_V_per_m2": 2.96, "asymmetry": 0.0}, "Pt": {"Vzz_1e21_V_per_m2": 3.42, "asymmetry": 0.0, "Vzz_axis": "along c"}}}, "ground_state": {"method": "r²SCAN", "program": "dft", "energy_above_hull_meV_per_atom": 19, "magnetic_order": "antiferromagnetic"}, "notes_on_the_results": {"notes": ["By Löwdin's projections in the DFT code, Pt's d orbitals hold 8.89 electrons, and dxy + dx²−y² − (dxz + dyz)/2 − dz² is −0.01, with z along the axis of Vzz. These counts move charge from anions to cations, so they compare only between sites with like neighbours, and to about 0.03 electron. A positive imbalance makes Vzz more positive, but uneven p orbitals, which aren't counted, often outweigh it.", "The gradient at Pt is what is left of large parts that cancel.", "At Ti and Rh, a coarser mesh of k-points may change the gradient by up to a quarter, or by 0.04 × 10²¹ V/m² where it is small.", "Where the asymmetry is near 1, Vzz's sign and axis say little."]}, "run_times": {"this_property": ["r²SCAN single point with electric field gradients (8 atoms, 3,136 k-points, spin-polarised): 33 s on 16 vCPUs (Intel Xeon).", "r²SCAN single point with electric field gradients on a coarser k-mesh as a check (8 atoms, 1,452 k-points, spin-polarised): 2.2 min on 4 vCPUs (Intel Xeon).", "r²SCAN single point (8 atoms, 1,728 k-points, spin-polarised): 23 s on 16 vCPUs (AMD EPYC).", "Together these used 24 vCPU-minutes."]}}